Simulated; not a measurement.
{"formula": "NaP15", "space_group": "P-1", "property": "Seebeck coefficient against doping and temperature", "of": {"carriers": "holes"}, "method": {"name": "Boltzmann equation at a constant relaxation time, on r²SCAN's bands with spin–orbit coupling and without rVV10", "program": "The DFT code and BoltzTraP2 26.3.1", "known_error": "In our only tests with gaps over 1 eV in r²SCAN, on three oxides and TiCoSb, whose gaps reach 2.2 eV, it fell short of all 14 measured coefficients, typically by a third. Our checks add no k-points between the lines that a note describes, so a value can occasionally be off by several times what they show, above all where many bands cross near an edge, as in a supercell."}, "notes": ["Each mass is that of one parabolic band with as many holes and the same conductivity or Seebeck coefficient.", "The values without an axis are for grains of all orientations side by side. In so low a symmetry the axes are the conductivity's principal ones, which are found anew at each doping and temperature.", "While one sign of carrier conducts, the coefficient depends on how the relaxation time changes with energy, and not on its length. The second set of values has scattering in proportion to the density of states, which in doped crystals missed measurements by more, nearly always falling short, and sometimes had the wrong sign.", "The highest power factor is sought among the dopings of 10¹⁷ to 10²¹ per cm³ that give the coefficient the carriers' own sign, and leave the Fermi level within 0.5 eV of the gap.", "Doping only moves the Fermi level in the static crystal's bands, which is crude at 10²¹ per cm³. Phonon drag and polarons are left out, and whether the crystal can be so doped or so heated isn't calculated.", "The remaining notes are on the crystal's structure and ground state.", "The gap in r²SCAN+rVV10 is typically 20 to 30% too narrow, by our tests."], "structure": {"cell": {"a": 6.965, "b": 9.101, "c": 11.546, "alpha": 92.58, "beta": 100.03, "gamma": 106.96}, "sites": [["Na", "2i", 0.2109, 0.2113, 0.4985], ["P", "2i", 0.0122, 0.3392, 0.9037], ["P", "2i", 0.0221, 0.4446, 0.3361], ["P", "2i", 0.0193, 0.9013, 0.1614], ["P", "2i", 0.1073, 0.9133, 0.3515], ["P", "2i", 0.1054, 0.758, 0.7959], ["P", "2i", 0.2147, 0.5945, 0.2312], ["P", "2i", 0.2582, 0.4796, 0.6703], ["P", "2i", 0.2859, 0.8635, 0.6662], ["P", "2i", 0.3074, 0.9883, 0.0942], ["P", "2i", 0.3119, 0.4533, 0.8631], ["P", "2i", 0.3382, 0.6885, 0.9326], ["P", "2i", 0.3487, 0.8082, 0.3556], ["P", "2i", 0.3765, 0.2377, 0.1354], ["P", "2i", 0.4656, 0.0804, 0.7726], ["P", "2i", 0.4937, 0.7152, 0.6716]], "relaxed_in": "r²SCAN+rVV10", "starting_structure": "a calculated one from the Materials Project"}, "values": {"net_doping_per_cm3": [1e+18, 1e+19, 1e+20, 1e+21], "seebeck_coefficient_microvolt_per_K": {"300 K": [674, 476, 278, 84], "600 K": [730, 531, 333, 137], "900 K": [757, 564, 366, 169]}, "seebeck_coefficient_with_scattering_by_density_of_states_microvolt_per_K": {"300 K": [640, 442, 250, 87], "600 K": [729, 530, 334, 148], "900 K": [756, 574, 377, 185]}, "seebeck_coefficient_by_axis_microvolt_per_K": {"best conducting": {"300 K": [667, 469, 270, 65], "600 K": [714, 515, 317, 130], "900 K": [755, 562, 366, 188]}, "second": {"300 K": [674, 476, 279, 90], "600 K": [736, 538, 339, 136], "900 K": [754, 561, 361, 148]}, "third": {"300 K": [724, 525, 329, 140], "600 K": [775, 576, 376, 157], "900 K": [769, 579, 379, 162]}}, "conductivity_over_relaxation_time_1e18_per_ohm_m_s": {"300 K": [0.012, 0.12, 1.2, 8.9], "600 K": [0.0085, 0.085, 0.84, 7.1], "900 K": [0.0071, 0.07, 0.69, 6.2]}, "conductivity_over_relaxation_time_by_axis_1e18_per_ohm_m_s": {"best conducting": {"300 K": [0.02, 0.2, 1.9, 14], "600 K": [0.013, 0.13, 1.2, 9.8], "900 K": [0.0099, 0.098, 0.97, 8.9]}, "second": {"300 K": [0.013, 0.13, 1.3, 9.9], "600 K": [0.0098, 0.098, 0.96, 8.3], "900 K": [0.0082, 0.082, 0.81, 7.0]}, "third": {"300 K": [0.003, 0.03, 0.3, 3.2], "600 K": [0.0032, 0.033, 0.33, 3.2], "900 K": [0.0031, 0.031, 0.31, 2.8]}}, "undoped_seebeck_coefficient_microvolt_per_K": {"900 K": -423}, "undoped_seebeck_coefficient_with_scattering_by_density_of_states_microvolt_per_K": {"900 K": -699}, "undoped_seebeck_coefficient_by_axis_microvolt_per_K": {"best conducting": {"900 K": -560}, "second": {"900 K": null}, "third": {"900 K": -397}}, "undoped_conductivity_over_relaxation_time_1e18_per_ohm_m_s": {"900 K": 0.00084}, "undoped_conductivity_over_relaxation_time_by_axis_1e18_per_ohm_m_s": {"best conducting": {"900 K": 0.0014}, "second": {"900 K": 0.00066}, "third": {"900 K": 0.00044}}, "undoped_carriers_of_each_sign_per_cm3": {"900 K": 3.3e+16}, "fermi_level_below_the_valence_band_top_eV": {"300 K": [-0.15, -0.09, -0.02, 0.06], "600 K": [-0.35, -0.23, -0.1, 0.04], "900 K": [-0.56, -0.38, -0.2, 0.01]}, "conductivity_mass_in_electron_masses": {"300 K": [2.3, 2.3, 2.4, 3.2], "600 K": [3.3, 3.3, 3.4, 4.0], "900 K": [4.0, 4.0, 4.1, 4.5]}, "seebeck_mass_in_electron_masses": {"300 K": [4.1, 4.1, 4.0, 2.9], "600 K": [3.1, 3.1, 3.1, 2.7], "900 K": [2.7, 2.7, 2.7, 2.4]}, "highest_power_factor_over_relaxation_time_1e10_W_per_m_K2_s": {"300 K": 11, "600 K": 15, "900 K": 18}, "doping_at_that_power_factor_per_cm3": {"300 K": 3e+20, "600 K": 5e+20, "900 K": 8e+20}, "seebeck_coefficient_at_that_power_factor_microvolt_per_K": {"300 K": 187, "600 K": 188, "900 K": 188}, "gap_of_these_bands_eV": 1.55}, "ground_state": {"method": "r²SCAN+rVV10", "program": "dft", "energy_above_hull_meV_per_atom": 0, "magnetic_order": "none"}, "notes_on_the_results": {"notes": ["The bands have a gap of 1.55 eV, against a gap of 1.55 eV without spin–orbit coupling.", "Within 0.3 eV of their top, the valence bands have maxima at a point near k = (−0.02, 0.31, 0.31) (2 valleys), at Γ (one valley, 0.10 eV lower) and at Γ (one valley, 0.15 eV lower). Here k is in the reciprocal axes of the conventional cell. Valleys with a barrier of under 15 meV between them count as one. Where two bands cross, the interpolation can make the crossing look like a valley.", "The sums count the calculated bands' states within 1.2 eV of the band edges, with BoltzTraP2's limit on the Fermi function's argument (fd._FD_XMAX) set to 60. For the second set, our script finds the mean squared velocity at each energy in bins of 0.005 meV, on up to eight randomly shifted k-meshes.", "BoltzTraP2 interpolated the bands from 748 k-points that symmetry leaves distinct, and misses further points near the edges by about 2 meV. The crystal's lattice planes lie up to 11.3 Å apart, so each k-point near a band edge was put on a line of 12 across the zone, at right angles to those planes. As a check, the sums were repeated with lines of half as many, and with a Fourier series that is smoother from one line to the next, each time with other random shifts. That changes the given tables of Seebeck coefficients and conductivities by 1% or less, with a coefficient's size taken as at least 86 μV/K and at most 500. Any that it changes by over 5%, or doesn't give, is null, as is an axis's coefficient wherever its conductivity is. So is any mass or power factor that rests on one, or itself changes by over 10%, or whose best doping isn't settled.", "At 900 K and light doping, the undoped crystal's own electrons and holes shrink the second set's values. Those values then hang on the gap.", "The undoped values hang on the gap, and the coefficient above all on the assumption that electrons and holes have the same relaxation time. At 900 K they hold only for a perfect crystal, since a real one's defects can outnumber so few carriers. At 300 and 600 K so few carriers cross the gap that they aren't given."]}, "run_times": {"this_property": ["r²SCAN single point, 2 runs (32 atoms): 8 s (18 k-points) and 24 s (72 k-points) on 16 vCPUs (AMD EPYC).", "r²SCAN single point with band energies, 3 runs (32 atoms, 18 k-points): from 15 s (bands at 30 k-points) to 31 s (bands at 96 k-points) on 16 vCPUs (AMD EPYC), summing to 71 s.", "r²SCAN+SOC single point with band energies, 4 runs (32 atoms, 18 k-points): from 54 s (bands at 37 k-points) to 3.8 min (bands at 129 k-points) on 16 vCPUs, summing to 8.6 min.", "r²SCAN+SOC single point with band energies, 2 runs (32 atoms, 18 k-points): 6.2 min (bands at 213 k-points) and 7.0 min (bands at 214 k-points) on 16 vCPUs (Intel Xeon).", "BoltzTraP2, band interpolation and Boltzmann transport, 3 runs (32 atoms, 22 bands): from 23 s (748 irreducible k-points) to 24 s (475 irreducible k-points) on 4 vCPUs (Intel Xeon), summing to 70 s.", "BoltzTraP2, band interpolation and search for valleys (32 atoms, 22 bands, 327 irreducible k-points): 4 s on 4 vCPUs (AMD EPYC).", "Together these used 6.4 vCPU-hours."]}}